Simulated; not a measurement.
{"formula": "K4BaSi3O9", "space_group": "Ama2", "property": "Bader charges", "method": {"name": "r²SCAN, with Bader's analysis of the density", "program": "our DFT code", "known_error": "In our tests on over 100 crystals, our DFT code's and VASP's mean charges of an element differed by 0.01 e in the median, and by about 0.3 e at most, in perchlorates, where our DFT code's match a calculation with all the electrons."}, "notes": ["Sites are numbered by element in the order of the structure's list, and are given only where an element's atoms differ by 0.05 e or more.", "A Bader charge is not an oxidation state: in a salt it's usually smaller, and in an alloy it also counts how the atoms share the space.", "Our own script averages the atoms' charges, and gives any maximum of the density on a bond between two like atoms of a non-metal or metalloid to those atoms.", "The remaining notes are on the crystal's structure and ground state.", "The gap in r²SCAN is typically 20 to 30% too narrow, by our tests."], "structure": {"cell": {"a": 11.141, "b": 8.117, "c": 11.974}, "sites": [["K", "4a", 0, 0, 0], ["K", "4a", 0, 0, 0.4725], ["K", "4b", 0.25, 0.0496, 0.6876], ["K", "4b", 0.25, 0.2422, 0.9696], ["Ba", "4b", 0.25, 0.0033, 0.2255], ["Si", "4b", 0.25, 0.2725, 0.4274], ["Si", "8c", 0.0266, 0.3028, 0.246], ["O", "4a", 0, 0, 0.7172], ["O", "4b", 0.25, 0.0814, 0.4619], ["O", "4b", 0.25, 0.4079, 0.5235], ["O", "8c", 0.0856, 0.2248, 0.1362], ["O", "8c", 0.0923, 0.2782, 0.7971], ["O", "8c", 0.132, 0.3065, 0.3452]], "relaxed_in": "r²SCAN", "starting_structure": "a calculated one from the Materials Project"}, "values": {"mean_charges_e": {"K": 0.86, "Ba": 1.62, "Si": 3.31, "O": -1.66}, "charges_of_unlike_sites_e": {"O1": -1.71, "O2": -1.64, "O3": -1.63, "O4": -1.64, "O5": -1.64, "O6": -1.71}, "mean_basin_volumes_Å3": {"K": 19.3, "Ba": 24.1, "Si": 2.9, "O": 17.9}}, "ground_state": {"method": "r²SCAN", "program": "our DFT code", "energy_above_hull_meV_per_atom": 0, "magnetic_order": "none"}, "run_times": {"this_property": ["Our DFT code, r²SCAN single point with Bader charges (34 atoms, 96 k-points): 30 s on 16 vCPUs (AMD EPYC)."]}}